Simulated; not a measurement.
{"formula": "AgZn2Ga3", "space_group": "Fddd", "property": "plasma frequency and Fermi velocity", "method": {"name": "r²SCAN", "program": "The DFT code and BoltzTraP2 26.3.1", "known_error": "In our tests on 28 metals, its plasma frequencies missed the measured ones by 13% in the median and were mostly too high, most of all in the magnets Fe and FeSn, at 1.7 and 2.6 times the measured."}, "notes": ["The sums over the Fermi surface are at 300 K, without spin–orbit coupling. The plasma frequency is Drude's, unscreened. All electrons are taken to have one mean free path λ, which isn't calculated. Correlations that make electrons heavier are left out.", "The remaining notes are on the crystal's structure and ground state.", "The crystal's relaxation began in space group C2/c with 12 atoms in the primitive cell, and ended within 0.03 Å of the higher symmetry of space group Fddd."], "caution": "Some of these results are doubtful; see the notes after them.", "structure": {"origin_choice": 2, "cell": {"a": 5.063, "b": 7.666, "c": 20.763}, "sites": [["Ag", "8a", 0.125, 0.125, 0.125], ["Zn", "16g", 0.125, 0.125, 0.2889], ["Ga", "8b", 0.125, 0.125, 0.625], ["Ga", "16g", 0.125, 0.125, 0.4565]], "relaxed_in": "r²SCAN", "starting_structure": "a calculated one from the Alexandria database"}, "values": {"plasma_frequency_eV": 7.1, "rms_fermi_velocity_1e5_m_per_s": 11.0, "resistivity_times_mean_free_path_1e-16_ohm_m2": 11.8, "lowest_plasma_frequency_eV": 5.74, "highest_plasma_frequency_eV": 7.77, "resistivity_times_mean_free_path_along_best_axis_1e-16_ohm_m2": 10.2, "resistivity_times_mean_free_path_along_worst_axis_1e-16_ohm_m2": 16.2}, "ground_state": {"method": "r²SCAN", "program": "dft", "energy_above_hull_meV_per_atom": 99, "magnetic_order": "none"}, "notes_on_the_results": {"notes": ["The plasma frequency is 7.77 eV along c, 7.59 along b and 5.74 along a, with a root mean square of 7.10. On their own k-mesh, these sums have 0.27 states per eV and atom at the Fermi level.", "The resistivity times λ is 10.2 × 10⁻¹⁶ Ω m² along c, 10.6 along b and 16.2 along a, with a harmonic mean of 11.8.", "These figures aren't quite converged: between the two densest k-meshes that were used, the lowest, the middle and the highest plasma frequency differ by 0.11, 0.32 and 0.29 eV, and their root mean square by 4%.", "A check of the slopes at some points suggests that the interpolation makes the plasma frequency about 4% too low."]}, "run_times": {"this_property": ["r²SCAN single point with band energies, 14 runs (12 atoms, 216 k-points): from 14 s (bands at 117 k-points) to 40 s (bands at 1,269 k-points) on 16 vCPUs (AMD EPYC), summing to 6.8 min.", "BoltzTraP2, band interpolation and Boltzmann transport, 4 runs (12 atoms, 8 bands): from 12 s (117 irreducible k-points) to 41 s (2,241 irreducible k-points) on 4 vCPUs (AMD EPYC), summing to 82 s.", "BoltzTraP2, band interpolation and Boltzmann transport (12 atoms, 8 bands, 6,346 irreducible k-points): 2.2 min on 32 vCPUs (AMD EPYC).", "Together these used 3.1 vCPU-hours."]}}